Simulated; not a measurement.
{"series": "A molecule breaks one of a surface atom's bonds (the etchant: H₂O; the proton's relay: none; the surface: β-Si₃N₄(0001) with 6.0 OH and 6.0 NH per nm²; the site: 1; the bond: to *NH (a back bond); the atom's bonds to the solid: 3)", "what_changes": "the atom's end groups", "about": "These values are gathered from the members' own records, and the series may have further members that aren't given here. A pair of members is compared in the methods that have both. The methods disagree on it if two put it in opposite orders, each by more than any stated margin, and it's otherwise too close to tell if one is within that margin. Signs are counted likewise. A percentage is null where the mean size is within the margin. Agreement between methods doesn't show that they're right.", "quantities": [{"quantity": "the barrier from the lowest earlier minimum on the surface to the saddle, in eV", "methods_and_checks": ["Plane-wave PAW DFT on slabs in VASP 6.6.1, with no zero-point terms. A learned potential proposed the structures, r²SCAN+rVV10 converged them, and any other method is a single point on those. Where 17 saddles from the same search were set against experiments, mostly for small molecules on silicon and metals, r²SCAN+rVV10's energy from the gas was off by 0.38 eV on average (70% of their mean size), and too low in 16. Against seven measured activation energies of eliminations from silanes, halodisilanes and germanes in the gas, r²SCAN+rVV10 with zero-point terms was off by 0.18 eV on average (8%), and missed our mark on the changes between like reactions (0.28 eV off, or about 100% of their mean size). On those molecules ωB97M-V (7%) and CCSD(T) (5%) met our marks. The highest step of one atom's removal didn't predict the measured activation energies of eight whole etches of Si and SiO₂, and missed our mark. Three of those, all by halogens or their atoms, had a stage for which no path to a stable product was found, and the other five were off by 0.8 eV on average (about 80%). These checks, and any counts of repeated searches, are from calculations in our DFT code, another code. The quickest 26 of 28 steps that were searched afresh in both codes had the same sort of outcome, though in one a search found only a part of the path. Their r²SCAN+rVV10 barriers and other energies differed by a mean 0.018 eV (under 2%), and by at most 0.05 eV but for two reaction energies (0.13 and 0.28 eV), whose searches probably found different products. The other 2 weren't compared. RPBE has no dispersion term, so can put a state that dispersion binds, as it does a large adsorbed molecule, far too high. The methods' agreement is therefore also counted without it. A value “on a cluster” is a hybrid's on the slab, corrected to the named method on a cluster that is cut from it, and so isn't independent of that hybrid's."], "members": [{"member": "(OH)", "note": "Its own record lists a doubt. The bond may stay as a dative one, so this is an addition across it.", "r²SCAN+rVV10": 2.0, "CCSD(T) on a cluster": 2.16, "HSE06-D3(BJ)": 2.08, "rev-vdW-DF2": 1.94, "RPBE": 2.28, "ωB97M-V on a cluster": 2.1}, {"member": "F", "note": "Its own record lists a doubt. The bond may stay as a dative one, so this is an addition across it.", "r²SCAN+rVV10": 1.86, "CCSD(T) on a cluster": 2.05, "HSE06-D3(BJ)": 1.92, "rev-vdW-DF2": 1.78, "RPBE": 2.15, "ωB97M-V on a cluster": 1.98}], "agreement": {"margin": 0.03, "all methods but CCSD(T) on a cluster and RPBE and ωB97M-V on a cluster": {"on_each_member's_sign": {"agree": 2, "disagree": 0}, "on_each_pair's_order": {"agree": 1, "disagree": 0}}, "all methods": {"on_each_member's_sign": {"agree": 2, "disagree": 0}, "on_each_pair's_order": {"agree": 1, "disagree": 0}}, "HSE06-D3(BJ) against r²SCAN+rVV10": {"on_each_member's_sign": {"agree": 2, "disagree": 0}, "on_each_pair's_order": {"agree": 1, "disagree": 0}, "mean_difference": 0.07, "mean_absolute_difference_as_percent_of_the_mean_size": 3.6, "mean_absolute_difference_in_changes_between_members_as_percent_of_their_mean_size": 14.3}, "rev-vdW-DF2 against r²SCAN+rVV10": {"on_each_member's_sign": {"agree": 2, "disagree": 0}, "on_each_pair's_order": {"agree": 1, "disagree": 0}, "mean_difference": -0.07, "mean_absolute_difference_as_percent_of_the_mean_size": 3.6, "mean_absolute_difference_in_changes_between_members_as_percent_of_their_mean_size": 14.3}, "CCSD(T) on a cluster against r²SCAN+rVV10": {"on_each_member's_sign": {"agree": 2, "disagree": 0}, "on_each_pair's_order": {"agree": 1, "disagree": 0}, "mean_difference": 0.175, "mean_absolute_difference_as_percent_of_the_mean_size": 9.1, "mean_absolute_difference_in_changes_between_members_as_percent_of_their_mean_size": 21.4}, "RPBE against r²SCAN+rVV10": {"on_each_member's_sign": {"agree": 2, "disagree": 0}, "on_each_pair's_order": {"agree": 1, "disagree": 0}, "mean_difference": 0.285, "mean_absolute_difference_as_percent_of_the_mean_size": 14.8, "mean_absolute_difference_in_changes_between_members_as_percent_of_their_mean_size": 7.1}, "ωB97M-V on a cluster against r²SCAN+rVV10": {"on_each_member's_sign": {"agree": 2, "disagree": 0}, "on_each_pair's_order": {"agree": 1, "disagree": 0}, "mean_difference": 0.11, "mean_absolute_difference_as_percent_of_the_mean_size": 5.7, "mean_absolute_difference_in_changes_between_members_as_percent_of_their_mean_size": 14.3}}}, {"quantity": "the largest rise on the whole way from the reactants to the products, any desorption included, in eV", "methods_and_checks": ["Plane-wave PAW DFT on slabs in VASP 6.6.1, with no zero-point terms. A learned potential proposed the structures, r²SCAN+rVV10 converged them, and any other method is a single point on those. Where 17 saddles from the same search were set against experiments, mostly for small molecules on silicon and metals, r²SCAN+rVV10's energy from the gas was off by 0.38 eV on average (70% of their mean size), and too low in 16. Against seven measured activation energies of eliminations from silanes, halodisilanes and germanes in the gas, r²SCAN+rVV10 with zero-point terms was off by 0.18 eV on average (8%), and missed our mark on the changes between like reactions (0.28 eV off, or about 100% of their mean size). On those molecules ωB97M-V (7%) and CCSD(T) (5%) met our marks. The highest step of one atom's removal didn't predict the measured activation energies of eight whole etches of Si and SiO₂, and missed our mark. Three of those, all by halogens or their atoms, had a stage for which no path to a stable product was found, and the other five were off by 0.8 eV on average (about 80%). These checks, and any counts of repeated searches, are from calculations in our DFT code, another code. The quickest 26 of 28 steps that were searched afresh in both codes had the same sort of outcome, though in one a search found only a part of the path. Their r²SCAN+rVV10 barriers and other energies differed by a mean 0.018 eV (under 2%), and by at most 0.05 eV but for two reaction energies (0.13 and 0.28 eV), whose searches probably found different products. The other 2 weren't compared. RPBE has no dispersion term, so can put a state that dispersion binds, as it does a large adsorbed molecule, far too high. The methods' agreement is therefore also counted without it. A value “on a cluster” is a hybrid's on the slab, corrected to the named method on a cluster that is cut from it, and so isn't independent of that hybrid's."], "members": [{"member": "(OH)", "note": "Its own record lists a doubt. The bond may stay as a dative one, so this is an addition across it.", "r²SCAN+rVV10": 2.0, "CCSD(T) on a cluster": 2.16, "HSE06-D3(BJ)": 2.08, "rev-vdW-DF2": 1.94, "RPBE": 2.28, "ωB97M-V on a cluster": 2.1}, {"member": "F", "note": "Its own record lists a doubt. The bond may stay as a dative one, so this is an addition across it.", "r²SCAN+rVV10": 1.86, "CCSD(T) on a cluster": 2.05, "HSE06-D3(BJ)": 1.92, "rev-vdW-DF2": 1.78, "RPBE": 2.15, "ωB97M-V on a cluster": 1.98}], "agreement": {"margin": 0.03, "all methods but CCSD(T) on a cluster and RPBE and ωB97M-V on a cluster": {"on_each_member's_sign": {"agree": 2, "disagree": 0}, "on_each_pair's_order": {"agree": 1, "disagree": 0}}, "all methods": {"on_each_member's_sign": {"agree": 2, "disagree": 0}, "on_each_pair's_order": {"agree": 1, "disagree": 0}}, "HSE06-D3(BJ) against r²SCAN+rVV10": {"on_each_member's_sign": {"agree": 2, "disagree": 0}, "on_each_pair's_order": {"agree": 1, "disagree": 0}, "mean_difference": 0.07, "mean_absolute_difference_as_percent_of_the_mean_size": 3.6, "mean_absolute_difference_in_changes_between_members_as_percent_of_their_mean_size": 14.3}, "rev-vdW-DF2 against r²SCAN+rVV10": {"on_each_member's_sign": {"agree": 2, "disagree": 0}, "on_each_pair's_order": {"agree": 1, "disagree": 0}, "mean_difference": -0.07, "mean_absolute_difference_as_percent_of_the_mean_size": 3.6, "mean_absolute_difference_in_changes_between_members_as_percent_of_their_mean_size": 14.3}, "CCSD(T) on a cluster against r²SCAN+rVV10": {"on_each_member's_sign": {"agree": 2, "disagree": 0}, "on_each_pair's_order": {"agree": 1, "disagree": 0}, "mean_difference": 0.175, "mean_absolute_difference_as_percent_of_the_mean_size": 9.1, "mean_absolute_difference_in_changes_between_members_as_percent_of_their_mean_size": 21.4}, "RPBE against r²SCAN+rVV10": {"on_each_member's_sign": {"agree": 2, "disagree": 0}, "on_each_pair's_order": {"agree": 1, "disagree": 0}, "mean_difference": 0.285, "mean_absolute_difference_as_percent_of_the_mean_size": 14.8, "mean_absolute_difference_in_changes_between_members_as_percent_of_their_mean_size": 7.1}, "ωB97M-V on a cluster against r²SCAN+rVV10": {"on_each_member's_sign": {"agree": 2, "disagree": 0}, "on_each_pair's_order": {"agree": 1, "disagree": 0}, "mean_difference": 0.11, "mean_absolute_difference_as_percent_of_the_mean_size": 5.7, "mean_absolute_difference_in_changes_between_members_as_percent_of_their_mean_size": 14.3}}}, {"quantity": "the saddle's energy from the gas, in eV", "methods_and_checks": ["Plane-wave PAW DFT on slabs in VASP 6.6.1, with no zero-point terms. A learned potential proposed the structures, r²SCAN+rVV10 converged them, and any other method is a single point on those. Where 17 saddles from the same search were set against experiments, mostly for small molecules on silicon and metals, r²SCAN+rVV10's energy from the gas was off by 0.38 eV on average (70% of their mean size), and too low in 16. Against seven measured activation energies of eliminations from silanes, halodisilanes and germanes in the gas, r²SCAN+rVV10 with zero-point terms was off by 0.18 eV on average (8%), and missed our mark on the changes between like reactions (0.28 eV off, or about 100% of their mean size). On those molecules ωB97M-V (7%) and CCSD(T) (5%) met our marks. The highest step of one atom's removal didn't predict the measured activation energies of eight whole etches of Si and SiO₂, and missed our mark. Three of those, all by halogens or their atoms, had a stage for which no path to a stable product was found, and the other five were off by 0.8 eV on average (about 80%). These checks, and any counts of repeated searches, are from calculations in our DFT code, another code. The quickest 26 of 28 steps that were searched afresh in both codes had the same sort of outcome, though in one a search found only a part of the path. Their r²SCAN+rVV10 barriers and other energies differed by a mean 0.018 eV (under 2%), and by at most 0.05 eV but for two reaction energies (0.13 and 0.28 eV), whose searches probably found different products. The other 2 weren't compared. RPBE has no dispersion term, so can put a state that dispersion binds, as it does a large adsorbed molecule, far too high. The methods' agreement is therefore also counted without it. A value “on a cluster” is a hybrid's on the slab, corrected to the named method on a cluster that is cut from it, and so isn't independent of that hybrid's."], "members": [{"member": "(OH)", "note": "Its own record lists a doubt. The bond may stay as a dative one, so this is an addition across it.", "r²SCAN+rVV10": 1.37, "CCSD(T) on a cluster": 1.62, "HSE06-D3(BJ)": 1.5, "rev-vdW-DF2": 1.36, "RPBE": 2.05, "ωB97M-V on a cluster": 1.54}, {"member": "F", "note": "Its own record lists a doubt. The bond may stay as a dative one, so this is an addition across it.", "r²SCAN+rVV10": 1.24, "CCSD(T) on a cluster": 1.52, "HSE06-D3(BJ)": 1.37, "rev-vdW-DF2": 1.24, "RPBE": 1.97, "ωB97M-V on a cluster": 1.44}], "agreement": {"margin": 0.03, "all methods but CCSD(T) on a cluster and RPBE and ωB97M-V on a cluster": {"on_each_member's_sign": {"agree": 2, "disagree": 0}, "on_each_pair's_order": {"agree": 1, "disagree": 0}}, "all methods": {"on_each_member's_sign": {"agree": 2, "disagree": 0}, "on_each_pair's_order": {"agree": 1, "disagree": 0}}, "HSE06-D3(BJ) against r²SCAN+rVV10": {"on_each_member's_sign": {"agree": 2, "disagree": 0}, "on_each_pair's_order": {"agree": 1, "disagree": 0}, "mean_difference": 0.13, "mean_absolute_difference_as_percent_of_the_mean_size": 10.0, "mean_absolute_difference_in_changes_between_members_as_percent_of_their_mean_size": 0.0}, "rev-vdW-DF2 against r²SCAN+rVV10": {"on_each_member's_sign": {"agree": 2, "disagree": 0}, "on_each_pair's_order": {"agree": 1, "disagree": 0}, "mean_difference": -0.005, "mean_absolute_difference_as_percent_of_the_mean_size": 0.4, "mean_absolute_difference_in_changes_between_members_as_percent_of_their_mean_size": 7.7}, "CCSD(T) on a cluster against r²SCAN+rVV10": {"on_each_member's_sign": {"agree": 2, "disagree": 0}, "on_each_pair's_order": {"agree": 1, "disagree": 0}, "mean_difference": 0.265, "mean_absolute_difference_as_percent_of_the_mean_size": 20.3, "mean_absolute_difference_in_changes_between_members_as_percent_of_their_mean_size": 23.1}, "RPBE against r²SCAN+rVV10": {"on_each_member's_sign": {"agree": 2, "disagree": 0}, "on_each_pair's_order": {"agree": 1, "disagree": 0}, "mean_difference": 0.705, "mean_absolute_difference_as_percent_of_the_mean_size": 54.0, "mean_absolute_difference_in_changes_between_members_as_percent_of_their_mean_size": 38.5}, "ωB97M-V on a cluster against r²SCAN+rVV10": {"on_each_member's_sign": {"agree": 2, "disagree": 0}, "on_each_pair's_order": {"agree": 1, "disagree": 0}, "mean_difference": 0.185, "mean_absolute_difference_as_percent_of_the_mean_size": 14.2, "mean_absolute_difference_in_changes_between_members_as_percent_of_their_mean_size": 23.1}}}, {"quantity": "the adsorption energy, in eV", "methods_and_checks": ["Plane-wave PAW DFT on slabs in VASP 6.6.1, with no zero-point terms. A learned potential proposed the structures, r²SCAN+rVV10 converged them, and any other method is a single point on those. Where 17 saddles from the same search were set against experiments, mostly for small molecules on silicon and metals, r²SCAN+rVV10's energy from the gas was off by 0.38 eV on average (70% of their mean size), and too low in 16. Against seven measured activation energies of eliminations from silanes, halodisilanes and germanes in the gas, r²SCAN+rVV10 with zero-point terms was off by 0.18 eV on average (8%), and missed our mark on the changes between like reactions (0.28 eV off, or about 100% of their mean size). On those molecules ωB97M-V (7%) and CCSD(T) (5%) met our marks. The highest step of one atom's removal didn't predict the measured activation energies of eight whole etches of Si and SiO₂, and missed our mark. Three of those, all by halogens or their atoms, had a stage for which no path to a stable product was found, and the other five were off by 0.8 eV on average (about 80%). These checks, and any counts of repeated searches, are from calculations in our DFT code, another code. The quickest 26 of 28 steps that were searched afresh in both codes had the same sort of outcome, though in one a search found only a part of the path. Their r²SCAN+rVV10 barriers and other energies differed by a mean 0.018 eV (under 2%), and by at most 0.05 eV but for two reaction energies (0.13 and 0.28 eV), whose searches probably found different products. The other 2 weren't compared. RPBE has no dispersion term, so can put a state that dispersion binds, as it does a large adsorbed molecule, far too high. The methods' agreement is therefore also counted without it. A value “on a cluster” is a hybrid's on the slab, corrected to the named method on a cluster that is cut from it, and so isn't independent of that hybrid's."], "members": [{"member": "(OH)", "note": "Its own record lists a doubt. The bond may stay as a dative one, so this is an addition across it.", "r²SCAN+rVV10": -0.64, "CCSD(T) on a cluster": -0.54, "HSE06-D3(BJ)": -0.58, "rev-vdW-DF2": -0.58, "RPBE": -0.23, "ωB97M-V on a cluster": -0.56}, {"member": "F", "note": "Its own record lists a doubt. The bond may stay as a dative one, so this is an addition across it.", "r²SCAN+rVV10": -0.61, "CCSD(T) on a cluster": -0.53, "HSE06-D3(BJ)": -0.55, "rev-vdW-DF2": -0.54, "RPBE": -0.18, "ωB97M-V on a cluster": -0.54}], "agreement": {"margin": 0.03, "all methods but CCSD(T) on a cluster and RPBE and ωB97M-V on a cluster": {"on_each_member's_sign": {"agree": 2, "disagree": 0}, "on_each_pair's_order": {"agree": 0, "disagree": 0, "too_close_to_tell": 1}}, "all methods": {"on_each_member's_sign": {"agree": 2, "disagree": 0}, "on_each_pair's_order": {"agree": 0, "disagree": 0, "too_close_to_tell": 1}}, "HSE06-D3(BJ) against r²SCAN+rVV10": {"on_each_member's_sign": {"agree": 2, "disagree": 0}, "on_each_pair's_order": {"agree": 0, "disagree": 0, "too_close_to_tell": 1}, "mean_difference": 0.06, "mean_absolute_difference_as_percent_of_the_mean_size": 9.6, "mean_absolute_difference_in_changes_between_members_as_percent_of_their_mean_size": 0.0}, "rev-vdW-DF2 against r²SCAN+rVV10": {"on_each_member's_sign": {"agree": 2, "disagree": 0}, "on_each_pair's_order": {"agree": 0, "disagree": 0, "too_close_to_tell": 1}, "mean_difference": 0.065, "mean_absolute_difference_as_percent_of_the_mean_size": 10.4, "mean_absolute_difference_in_changes_between_members_as_percent_of_their_mean_size": 33.3}, "CCSD(T) on a cluster against r²SCAN+rVV10": {"on_each_member's_sign": {"agree": 2, "disagree": 0}, "on_each_pair's_order": {"agree": 0, "disagree": 0, "too_close_to_tell": 1}, "mean_difference": 0.09, "mean_absolute_difference_as_percent_of_the_mean_size": 14.4, "mean_absolute_difference_in_changes_between_members_as_percent_of_their_mean_size": 66.7}, "RPBE against r²SCAN+rVV10": {"on_each_member's_sign": {"agree": 2, "disagree": 0}, "on_each_pair's_order": {"agree": 0, "disagree": 0, "too_close_to_tell": 1}, "mean_difference": 0.42, "mean_absolute_difference_as_percent_of_the_mean_size": 67.2, "mean_absolute_difference_in_changes_between_members_as_percent_of_their_mean_size": 66.7}, "ωB97M-V on a cluster against r²SCAN+rVV10": {"on_each_member's_sign": {"agree": 2, "disagree": 0}, "on_each_pair's_order": {"agree": 0, "disagree": 0, "too_close_to_tell": 1}, "mean_difference": 0.075, "mean_absolute_difference_as_percent_of_the_mean_size": 12.0, "mean_absolute_difference_in_changes_between_members_as_percent_of_their_mean_size": 33.3}}}, {"quantity": "the reaction energy, in eV", "methods_and_checks": ["Plane-wave PAW DFT on slabs in VASP 6.6.1, with no zero-point terms. A learned potential proposed the structures, r²SCAN+rVV10 converged them, and any other method is a single point on those. Where 17 saddles from the same search were set against experiments, mostly for small molecules on silicon and metals, r²SCAN+rVV10's energy from the gas was off by 0.38 eV on average (70% of their mean size), and too low in 16. Against seven measured activation energies of eliminations from silanes, halodisilanes and germanes in the gas, r²SCAN+rVV10 with zero-point terms was off by 0.18 eV on average (8%), and missed our mark on the changes between like reactions (0.28 eV off, or about 100% of their mean size). On those molecules ωB97M-V (7%) and CCSD(T) (5%) met our marks. The highest step of one atom's removal didn't predict the measured activation energies of eight whole etches of Si and SiO₂, and missed our mark. Three of those, all by halogens or their atoms, had a stage for which no path to a stable product was found, and the other five were off by 0.8 eV on average (about 80%). These checks, and any counts of repeated searches, are from calculations in our DFT code, another code. The quickest 26 of 28 steps that were searched afresh in both codes had the same sort of outcome, though in one a search found only a part of the path. Their r²SCAN+rVV10 barriers and other energies differed by a mean 0.018 eV (under 2%), and by at most 0.05 eV but for two reaction energies (0.13 and 0.28 eV), whose searches probably found different products. The other 2 weren't compared. RPBE has no dispersion term, so can put a state that dispersion binds, as it does a large adsorbed molecule, far too high. The methods' agreement is therefore also counted without it. A value “on a cluster” is a hybrid's on the slab, corrected to the named method on a cluster that is cut from it, and so isn't independent of that hybrid's."], "members": [{"member": "(OH)", "note": "Its own record lists a doubt. The bond may stay as a dative one, so this is an addition across it.", "r²SCAN+rVV10": 0.89, "CCSD(T) on a cluster": 1.03, "HSE06-D3(BJ)": 1.02, "rev-vdW-DF2": 0.91, "RPBE": 1.66, "ωB97M-V on a cluster": 0.99}, {"member": "F", "note": "Its own record lists a doubt. The bond may stay as a dative one, so this is an addition across it.", "r²SCAN+rVV10": 0.54, "CCSD(T) on a cluster": 0.7, "HSE06-D3(BJ)": 0.67, "rev-vdW-DF2": 0.57, "RPBE": 1.26, "ωB97M-V on a cluster": 0.65}], "agreement": {"margin": 0.03, "all methods but CCSD(T) on a cluster and RPBE and ωB97M-V on a cluster": {"on_each_member's_sign": {"agree": 2, "disagree": 0}, "on_each_pair's_order": {"agree": 1, "disagree": 0}}, "all methods": {"on_each_member's_sign": {"agree": 2, "disagree": 0}, "on_each_pair's_order": {"agree": 1, "disagree": 0}}, "HSE06-D3(BJ) against r²SCAN+rVV10": {"on_each_member's_sign": {"agree": 2, "disagree": 0}, "on_each_pair's_order": {"agree": 1, "disagree": 0}, "mean_difference": 0.13, "mean_absolute_difference_as_percent_of_the_mean_size": 18.2, "mean_absolute_difference_in_changes_between_members_as_percent_of_their_mean_size": 0.0}, "rev-vdW-DF2 against r²SCAN+rVV10": {"on_each_member's_sign": {"agree": 2, "disagree": 0}, "on_each_pair's_order": {"agree": 1, "disagree": 0}, "mean_difference": 0.025, "mean_absolute_difference_as_percent_of_the_mean_size": 3.5, "mean_absolute_difference_in_changes_between_members_as_percent_of_their_mean_size": 2.9}, "CCSD(T) on a cluster against r²SCAN+rVV10": {"on_each_member's_sign": {"agree": 2, "disagree": 0}, "on_each_pair's_order": {"agree": 1, "disagree": 0}, "mean_difference": 0.15, "mean_absolute_difference_as_percent_of_the_mean_size": 21.0, "mean_absolute_difference_in_changes_between_members_as_percent_of_their_mean_size": 5.7}, "RPBE against r²SCAN+rVV10": {"on_each_member's_sign": {"agree": 2, "disagree": 0}, "on_each_pair's_order": {"agree": 1, "disagree": 0}, "mean_difference": 0.745, "mean_absolute_difference_as_percent_of_the_mean_size": 104.2, "mean_absolute_difference_in_changes_between_members_as_percent_of_their_mean_size": 14.3}, "ωB97M-V on a cluster against r²SCAN+rVV10": {"on_each_member's_sign": {"agree": 2, "disagree": 0}, "on_each_pair's_order": {"agree": 1, "disagree": 0}, "mean_difference": 0.105, "mean_absolute_difference_as_percent_of_the_mean_size": 14.7, "mean_absolute_difference_in_changes_between_members_as_percent_of_their_mean_size": 2.9}}}]}